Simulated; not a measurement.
{"formula": "La2Ni4GaAl", "space_group": "P-3m1", "property": "plasma frequency and Fermi velocity", "method": {"name": "r²SCAN", "program": "The DFT code and BoltzTraP2 26.3.1", "known_error": "In our tests on 28 metals, its plasma frequencies missed the measured ones by 13% in the median and were mostly too high, most of all in the magnets Fe and FeSn, at 1.7 and 2.6 times the measured."}, "notes": ["BoltzTraP2 interpolated the bands from 449 irreducible k-points. The sums over the Fermi surface are at 300 K, without spin–orbit coupling. The plasma frequency is Drude's, unscreened. All electrons are taken to have one mean free path λ, which isn't calculated. Correlations that make electrons heavier are left out."], "values": {"plasma_frequency_eV": 4.34, "rms_fermi_velocity_1e5_m_per_s": 4.22, "resistivity_times_mean_free_path_1e-16_ohm_m2": 12.0, "lowest_plasma_frequency_eV": 3.37, "highest_plasma_frequency_eV": 4.76, "resistivity_times_mean_free_path_along_best_axis_1e-16_ohm_m2": 10.3, "resistivity_times_mean_free_path_along_worst_axis_1e-16_ohm_m2": 17.9}, "structure": {"cell": {"a": 4.19, "c": 9.654}, "sites": [["La", "2d", "1/3", "2/3", 0.2508], ["Ni", "2d", "1/3", "2/3", 0.5441], ["Ni", "2d", "1/3", "2/3", 0.9608], ["Ga", "1a", 0, 0, 0], ["Al", "1b", 0, 0, 0.5]], "relaxed_in": "r²SCAN", "starting_structure": "a calculated one from the Open Quantum Materials Database"}, "ground_state": {"method": "r²SCAN", "program": "dft", "energy_above_hull_meV_per_atom": 15, "magnetic_order": "none"}, "notes_on_the_results": {"notes": ["The plasma frequency is 4.76 eV in the ab plane and 3.37 along c, with a root mean square of 4.34. On their own k-mesh, these sums have 0.74 states per eV and atom at the Fermi level.", "The resistivity times λ is 10.3 × 10⁻¹⁶ Ω m² in the ab plane and 17.9 along c, with a harmonic mean of 12.0."]}, "run_times": {"this_property": ["r²SCAN single point with band energies (8 atoms, 400 k-points, bands at 68 k-points): 16 s on 4 vCPUs (AMD EPYC).", "r²SCAN single point with band energies, 4 runs (8 atoms, 400 k-points): from 9 s (bands at 168 k-points) to 17 s (bands at 449 k-points) on 16 vCPUs (AMD EPYC), summing to 51 s.", "BoltzTraP2, band interpolation and Boltzmann transport, 3 runs (8 atoms, 6 bands): from 5 s (68 irreducible k-points) to 7 s (168 irreducible k-points) on 4 vCPUs (AMD EPYC), summing to 18 s.", "Together these used 16 vCPU-minutes."]}}